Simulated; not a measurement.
{"formula": "Ag2BiSbTe4", "space_group": "I-4m2", "property": "Bader charges", "method": {"name": "r²SCAN+rVV10, with Bader's analysis of the density", "program": "our DFT code", "known_error": "In our tests on over 100 crystals, our DFT code's and VASP's mean charges of an element differed by 0.01 e in the median, and by about 0.3 e at most, in perchlorates, where our DFT code's match a calculation with all the electrons."}, "notes": ["A Bader charge is not an oxidation state: in a salt it's usually smaller, and in an alloy it also counts how the atoms share the space.", "Our own script averages the atoms' charges, and gives any maximum of the density on a bond between two like atoms of a non-metal or metalloid to those atoms.", "Electrons between the atoms, as in an electride, count as an atom's unless the density has a maximum there.", "The values leave out spin–orbit coupling.", "The remaining notes are on the crystal's structure and ground state.", "r²SCAN+rVV10 puts Cu's and Ag's filled d levels too high, so such a compound's gap is typically 0.6 to 1.1 eV too narrow, and can close."], "values": {"mean_charges_e": {"Ag": 0.24, "Bi": 0.73, "Sb": 0.51, "Te": -0.43}, "mean_basin_volumes_Å3": {"Ag": 21.4, "Bi": 25.9, "Sb": 25.8, "Te": 33.4}}, "structure": {"cell": {"a": 6.103, "c": 12.244}, "sites": [["Ag", "2a", 0, 0, 0], ["Ag", "2c", 0, 0.5, 0.25], ["Bi", "2b", 0, 0, 0.5], ["Sb", "2d", 0, 0.5, 0.75], ["Te", "4e", 0, 0, 0.2442], ["Te", "4f", 0, 0.5, 0.0007]], "relaxed_in": "r²SCAN+rVV10", "starting_structure": "a calculated one from the Alexandria database"}, "ground_state": {"method": "r²SCAN+rVV10", "program": "our DFT code", "energy_above_hull_meV_per_atom": 57, "magnetic_order": "none"}, "run_times": {"this_property": ["Our DFT code, r²SCAN+rVV10 single point with Bader charges (8 atoms, 392 k-points): 51 s on 4 vCPUs (Intel Xeon)."]}}